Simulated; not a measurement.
{"formula": "VWMn4", "space_group": "F-43m", "property": "optical response and colour of a metal", "method": {"name": "r²SCAN", "program": "dft", "known_error": "In our tests on 21 metals, its reflectance near 633 nm missed the measured one by 4 percentage points in the median, but by 19 to 28 in copper, TiN and AuAl₂, and in an earlier test by 38 in VN."}, "notes": ["The spectrum is that of independent particles, without local fields or spin–orbit coupling. The free electrons' damping isn't calculated, but taken as 0.1 eV. The transitions between bands are smeared by 0.1 eV, and their lifetimes, which would smooth peaks and dips, are left out.", "A reflectance is a flat surface's at normal incidence, and the colour is that of its mirror reflection in daylight. They and ε are means over polarisations. The film is free-standing and has that mean ε, and the sunlight is AM1.5G. The sphere is far smaller than the wavelength, and a value for a range is a mean over photon energy.", "These are the figures of the magnetic order that is given, and can change much with that order. The plasma energy and colour can be far off if the moments are false. Its magnetic order, with its orbitals, has less symmetry than the structure, and so adds to any difference between polarisations. Domains, or warmth, would average that part out.", "The lowest plasmon is taken as the first energy at which ε₁ rises through zero with an ε₂ under 2, or under 5 if that zero is sharp. The strongest peak of energy loss can lie far higher. Over 8 eV ε₁ often grazes zero, so the plasmon can be many eV wide, and another zero could have counted. Its energy hasn't been tested against measurement.", "The remaining notes are on the crystal's structure and ground state.", "r²SCAN can give a metal moments that are too large, or that the real one lacks, and can choose the wrong order."], "caution": "The crystal's structure or ground state is in some doubt; see the notes after the results.", "structure": {"cell": {"a": 6.73}, "sites": [["V", "4a", 0, 0, 0], ["W", "4c", 0.25, 0.25, 0.25], ["Mn", "16e", 0.6255, 0.6255, 0.6255]], "relaxed_in": "r²SCAN", "starting_structure": "a calculated one from the Alexandria database"}, "values": {"unscreened_plasma_energy_of_free_electrons_eV": 2.79, "polarisation_of_plasmon_and_onset": "in the direction in which the crystal conducts best", "lowest_plasmon_eV": 21.66, "interband_onset_eV": null, "reflectance_percent": {"450 nm": 59, "550 nm": 60, "633 nm": 59, "650 nm": 59}, "permittivity_at_633_nm": {"ε1": 6.1, "ε2": 33}, "interband_ε2": {"0.5 eV": 92, "0.75 eV": 52, "1 eV": 45, "1.25 eV": 44, "1.5 eV": 39, "2 eV": 33, "3 eV": 25, "5 eV": 11}, "colour_CIELAB": {"L*": 82, "a*": -1, "b*": 1, "C*": 1}, "sunlight_absorbed_by_an_opaque_piece_percent": 38, "daylight_through_a_10_nm_film_percent": 12, "width_of_hyperbolic_range_eV": null, "absorption_of_a_small_sphere_in_water_um2_per_um3": {"400 to 700 nm": 8.8, "700 to 1350 nm": 3.2}, "mean_interband_ε2_from_800_to_2500_nm": 50}, "ground_state": {"method": "r²SCAN", "program": "dft", "energy_above_hull_meV_per_atom": 222, "magnetic_order": "ferrimagnetic", "kind_of_order_is_decided_in_this_method": false}, "notes_on_the_results": {"notes": ["The free electrons' plasma energy is 2.79 eV (3.0 at 45° from b, 2.9 at 45° from c and 2.4 along a). The plasmon is given for light polarised in the direction in which the crystal conducts best. That polarisation's ε₁ first rises through zero at 0.79 eV, but with an ε₂ of 48 that is too damped to count as a plasmon. The lowest zero that is sharp, or has little loss, is the plasmon at 21.66 eV.", "For light polarised in the direction in which the crystal conducts best, the ε₂ of the transitions between bands is already over 1 at 0.3 eV, the lowest energy that is looked at, so no onset is given. A clear window, in which it stays under 1 just above the plasmon, is looked for only where the plasmon lies under 5 eV.", "At 633 nm, depending on the polarisation, the reflectance runs from 58 to 61%, a contrast of 3 points.", "The absorption of a small sphere of it in water has no strong, clear peak between 0.5 and 5 eV, but rises to 40 μm² per μm³ by 5 eV. The sphere's plasmon needs ε₁ near −3.5 and a small ε₂.", "From 2.37 eV to 2.58 eV, ε₁ is negative for one polarisation and positive for another, and that is the widest of several such stretches. But to count as hyperbolic it has to be larger in size than ε₂ in both, and no such range is 0.05 eV wide. Within that stretch it comes nearest at 2.50 eV, where ε is −1.3 + 31i along a and 1.2 + 29i at 45° from b.", "The order of its spins splits polarisations that the structure makes alike, so its contrast between polarisations and any hyperbolic range may owe something to that order, and aren't given as values.", "The remaining notes are on the crystal's structure and ground state.", "The magnetic order is undecided, since the lowest states are too close to rank with confidence.", "In its magnetic order, a distortion strains the crystal by up to 2.0% and shifts atoms by up to 0.04 Å, which is averaged out in the structure that is given."]}, "run_times": {"this_property": ["r²SCAN single point with independent-particle optics (6 atoms, 1,152 k-points, 576-point k-mesh for the optics, 100 bands, k·p interpolation between the k-points, spin-polarised): 2.2 min on 4 vCPUs (AMD EPYC)."]}}